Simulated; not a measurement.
{"formula": "Ca3Ni7Cu2", "space_group": "R-3m", "property": "orbital make-up of the electronic states", "method": {"name": "r²SCAN, with Löwdin's projections of the states", "program": "our DFT code", "known_error": "In our tests on 61 crystals, our DFT code and VASP agreed within 0.05 eV on a centre and 1 point on a share nine times in ten, but another choice of orbitals often changes a share by 10 to 60% of itself, and typically moves a centre by 0.1 eV, or by 0.3 for an early metal's d and 0.7 for a metal's p."}, "notes": ["Our DFT code projects the states on free atoms' orbitals, made orthogonal by Löwdin's method, and our own script averages over energy, so counts and shares are approximate.", "A shell's centre is the mean energy of the middle 80% of its filled states, over all its element's atoms, and its marks are the means around their 10% and 90% points. Its count includes its share of the bonds, so a formally empty shell has one too.", "Energies are from the Fermi level, and states are counted down to −12 eV. A shell may have gaps between its marks, so its centre is a mean and needn't be a level. Weight in a distant band can pull a mark far out, and the centre too.", "Densities of states are of both spins, and are converged to about 5%, except beside narrow peaks and in dips. Those at the Fermi level are averaged over about 0.1 eV, so beside a steep edge they take in its tail.", "The rest of the states lies in shells that aren't named, such as most elements' outer s, or in no orbital, as between the atoms. Most metals' empty p shells aren't projected on, so their neighbours' counts and shares take in part of that weight.", "The empty d shell of Ca is projected on for the shares, and not for the counts.", "The d shell of Ca is wide enough to take in part of the neighbours' states, so its weight at the Fermi level can be too high."], "caution": "The crystal's structure or ground state is in some doubt; see the notes after the results.", "structure": {"cell": {"a": 4.978, "c": 24.117}, "sites": [["Ca", "3a", 0, 0, 0], ["Ca", "6c", 0, 0, 0.1404], ["Ni", "3b", 0, 0, 0.5], ["Ni", "18h", 0.166, 0.834, 0.4157], ["Cu", "6c", 0, 0, 0.3329]], "relaxed_in": "r²SCAN", "starting_structure": "a calculated one from the Open Quantum Materials Database"}, "values": {"filled_shells": {"Ni 3d": {"electrons_per_atom": 9.0, "centre_eV": -1.67, "lower_mark_eV": -3.1, "upper_mark_eV": -0.6}, "Cu 3d": {"electrons_per_atom": 9.8, "centre_eV": -3.12, "lower_mark_eV": -4.0, "upper_mark_eV": -1.6}}, "states_at_the_fermi_level_per_eV_per_atom": 0.7, "mean_states_per_eV_per_atom_in_ranges_from_the_fermi_level": {"−1.5 to 0 eV": 1.81, "−0.3 to 0 eV": 0.67, "0 to 0.3 eV": 0.68, "0 to 1.5 eV": 0.48}, "shares_at_the_fermi_level_percent": {"Ni 3d": 73, "Ca 3d": 6, "Cu 3d": 3, "the rest": 18}, "states_at_the_fermi_level_per_eV_per_atom_of_its_element": {"Ca 3d": 0.16, "Ni 3d": 0.88, "Cu 3d": 0.14}}, "ground_state": {"method": "r²SCAN", "program": "our DFT code", "energy_above_hull_meV_per_atom": 0, "magnetic_order": "ferromagnetic", "kind_of_order_is_decided_in_this_method": false}, "notes_on_the_results": {"notes": ["Within 1.5 eV of the Fermi level the density of states, per eV and atom and averaged over about 0.1 eV, is highest (2.74) at −0.90 eV. Within 1.5 eV of the Fermi level it is lowest (0.38) at +0.50 eV.", "The remaining notes are on the crystal's structure and ground state.", "The magnetic order is undecided, since the lowest states are too close to rank with confidence. DFT often gives a metal weak moments that the real one lacks, so this one's may not be real."]}, "run_times": {"this_property": ["Our DFT code, r²SCAN single point with density of states, 2 runs (12 atoms, 9×9×9 k-mesh, 16×16×16 k-mesh for the density of states, spin-polarised): 1.9 to 2.0 min each on 16 vCPUs (AMD EPYC).", "Of these, the runs added for the analysis of the shells (methods run: r²SCAN) used 33 vCPU-minutes.", "Of these, the runs added for the analysis of the Fermi level (methods run: r²SCAN) used 30 vCPU-minutes.", "A calculation may also rest on runs that weren't added for it."]}}